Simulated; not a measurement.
{"formula": "Y14ScZr", "space_group": "P4/mmm", "property": "a calculation that gave no result", "of": {"calculation": "a calculation of field gradients", "settings": {"element": "Sc", "spin_orbit": false}}, "method": {"name": "a calculation of field gradients, for the crystal as relaxed in r²SCAN", "program": "dft"}, "notes": ["The remaining notes are on the crystal's structure and ground state.", "r²SCAN can give a metal moments that are too large, or that the real one lacks, and can choose the wrong order."], "structure": {"cell": {"a": 7.16, "c": 10.057}, "sites": [["Y", "1a", 0, 0, 0], ["Y", "1c", 0.5, 0.5, 0], ["Y", "2e", 0, 0.5, 0.5], ["Y", "2f", 0, 0.5, 0], ["Y", "8r", 0.2516, 0.2516, 0.2554], ["Sc", "1b", 0, 0, 0.5], ["Zr", "1d", 0.5, 0.5, 0.5]], "relaxed_in": "r²SCAN", "starting_structure": "a calculated one from the Alexandria database"}, "ground_state": {"method": "r²SCAN", "program": "dft", "energy_above_hull_meV_per_atom": 86, "magnetic_order": "antiferromagnetic"}, "notes_on_the_results": {"notes": ["The electrons settled in another state when they were calculated again."]}, "run_times": {"this_calculation": ["r²SCAN single point with electric field gradients, 3 runs (32 atoms, 100 k-points, spin-polarised): 2.7 to 4.2 min each on 16 vCPUs (AMD EPYC), summing to 10 min."]}}